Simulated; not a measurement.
{"title": "The residual resistivity of WC (WC type) with O on sites of C, 11.8 for each 100 of all its sites, which is 24% of its C sites", "composition, at.%": {"W": 50.0, "C": 38.2, "O": 11.8}, "the perfect crystal": "WC (WC type), P-6m2 (187)", "series": ["The residual resistivity of WC (WC type) with O on sites of C", "The residual resistivity of WC (WC type) with defects, about 12 for each 100 of all the crystal's sites", "The residual resistivity of carbides with O on sites of C, about 12 for each 100 of all the crystal's sites"], "method": "The Kubo–Greenwood formula, summed by our own script on the levels and velocities of plane-wave PAW DFT in VASP 6.6.1, in r²SCAN, PBEsol and LDA, all on structures that PBEsol relaxed at 520 eV on 2×2×2 k-points. Each method has one self-consistent run on each cell, on 8 other inequivalent k-points, at 400 eV, with a Gaussian smearing of 0.1 eV and the PBE PAW datasets C, O and W. The runs have no spin, and no moments were tried. A periodic cell conducts perfectly by itself, so each one's conductivity, as a mean over directions, was summed with an added scattering rate η of 0.1 to 0.5 eV (a Lorentzian's half width), and fitted to 1/(ρ + aη) + cη. The result is the cells' mean ρ, and the extrapolation is our own. The atoms are at rest, so it leaves out phonons, as well as grain boundaries, surfaces, spin–orbit coupling and localisation beyond the cell.", "structures found by": "Three supercells of different shapes each had 102 W and 102 C sites. In each, 24 random C atoms were replaced by O. Each cell was shaken and relaxed on the learned potential PET-MAD, and PBEsol then relaxed its atoms and its cell. The disorder is frozen in, and wasn't annealed. We didn't calculate whether the crystal would hold so much, or would hold it in this form, so a real film may instead have other defects, clusters or a second phase.", "our tests": "We compared about 680 of our results with about 3 defects for each 100 sites, in PBEsol, with the dilute limit by another method and program, which they needn't match exactly. In hosts with ample carriers, about 530 defects with no spin gave a median of 0.99 times that limit, with four fifths between 0.78 and 1.22 times, and all between 0.3 and 2.5. Another 70 weak scatterers, whose limit is under 5 µΩ·cm, gave 0.8 to 2.3 times, and 34 that were run with spin 0.2 to 1.9. In semimetals and other hosts with few carriers, 46 gave 0.1 to 3.3 times. That leaves out the cases that we call unresolved and ten whose guests lay in another place, and no larger amount was compared. The functionals share these errors, so their spread is no bound on them.", "lab check": "This method narrowly passed its lab check on crystals. r²SCAN (or PBEsol, for three with moments) was off by a factor of 1.32 on average, where our limit for passing is 1.35, against the measured residual resistivities of 21 crystals with 2 to 26% of vacancies or solutes. It gave 0.6 to 1.3 times the measured value, but 3.5 times for one nitride whose perfect crystal is unstable. It put in the right order all ten pairs that differ only in amount, and whose measured values differ by over 20%. None had interstitials or exchanged atoms, and none was of NiAl, TiN, Ru, Mo, Rh or Ir.", "results": {"r²SCAN": {"the residual resistivity, in µΩ·cm": 72.7, "the same from each cell alone, µΩ·cm": [55.2, 79.2, 83.6], "the same from η of 0.2 to 0.6 eV, µΩ·cm": 76.9, "the same for the perfect crystal, which should give zero, µΩ·cm": 1.4, "states at the Fermi level, per eV and atom": 0.32, "the perfect crystal's states there": 0.12}, "PBEsol": {"the residual resistivity, in µΩ·cm": 69.2, "the same from each cell alone, µΩ·cm": [50.8, 71.3, 85.3], "the same from η of 0.2 to 0.6 eV, µΩ·cm": 73.1, "the same for the perfect crystal, which should give zero, µΩ·cm": 1.1, "states at the Fermi level, per eV and atom": 0.35, "the perfect crystal's states there": 0.15}, "LDA": {"the residual resistivity, in µΩ·cm": 68.9, "the same from each cell alone, µΩ·cm": [50.7, 71.1, 84.8], "the same from η of 0.2 to 0.6 eV, µΩ·cm": 72.8, "the same for the perfect crystal, which should give zero, µΩ·cm": 0.9, "states at the Fermi level, per eV and atom": 0.35, "the perfect crystal's states there": 0.16}}, "the methods' range, as % of their mean": 5, "the resistivity over the number of defects for each 100 of all the sites, µΩ·cm": {"r²SCAN": 6.2, "PBEsol": 5.9, "LDA": 5.9}, "the relaxed cells, in PBEsol": {"density, g/cm³": 15.7, "the perfect crystal's density, g/cm³": 15.8, "swelling over the perfect crystal with as many sites, % by volume (unsure by 0.5 points or more)": 1.0, "the largest principal strain of any cell against the perfect crystal, at equal volumes, % (unsure by up to 2 points)": 1.5, "rms move of the atoms from their sites, Å": 0.11, "shortest and typical distance from an atom of the first element to the nearest of the second, Å": {"O–O": [2.59, 2.74], "O–C": [2.58, 2.79], "O–W": [1.97, 2.16], "C–C": [2.8, 2.85], "C–W": [2.08, 2.16], "W–W": [2.55, 2.8]}}, "the first cell": {"vectors, Å": [[8.731, 0.062, -8.628], [5.773, 10.008, 5.631], [7.174, -7.556, 8.579]], "atoms, Å": [["C", 15.92, -5.83, 1.38], ["C", 14.48, -3.3, -1.49], ["C", 4.31, -0.86, 4.29], ["C", 10.07, -5.89, 7.12], ["C", 11.55, 1.73, -4.36], ["C", 8.65, -3.36, 4.27], ["C", 17.35, -3.33, 1.34], ["C", 7.22, -0.84, 1.41], ["C", 7.18, -0.87, 7.11], ["C", 13.0, -5.82, 4.25], ["C", 5.81, 1.67, -1.47], ["C", 5.75, 1.64, 1.4], ["C", 5.76, 1.62, 4.26], ["C", 14.46, 1.7, -1.53], ["C", 4.32, 4.15, 1.39], ["C", 4.27, 4.16, 4.25], ["C", 11.58, -3.31, 1.38], ["C", 11.57, -3.35, 4.25], ["C", 11.52, -3.38, 7.12], ["C", 10.15, -0.8, -1.47], ["C", 10.14, -0.78, 1.39], ["C", 10.11, -0.86, 4.27], ["C", 10.1, -0.88, 7.12], ["C", 10.09, -0.86, 9.97], ["C", 8.69, 1.75, -4.34], ["C", 8.68, 1.69, -1.48], ["C", 8.7, 1.72, 1.38], ["C", 8.65, 1.61, 4.28], ["C", 8.65, 1.64, 7.12], ["C", 7.26, 4.21, -1.43], ["C", 7.17, 4.12, 4.29], ["C", 7.21, 4.14, 7.1], ["C", 12.96, -0.9, 10.02], ["C", 5.75, 6.65, 4.26], ["C", 14.51, 6.75, -1.55], ["C", 14.44, -3.31, 1.36], ["C", 13.01, -0.78, 1.38], ["C", 13.04, -0.87, 7.16], ["C", 11.57, 1.69, -1.51], ["C", 11.55, 1.62, 4.23], ["C", 11.57, 1.66, 7.12], ["C", 20.25, 1.69, 4.17], ["C", 10.11, 4.26, -1.5], ["C", 10.07, 4.15, 4.3], ["C", 10.11, 4.13, 7.12], ["C", 10.1, 4.11, 9.94], ["C", 8.68, 6.68, 7.09], ["C", 11.61, -3.3, -4.33], ["C", 7.22, 9.15, 4.21], ["C", 1.47, -0.82, 1.45], ["C", 15.9, -0.78, 1.32], ["C", 15.87, -0.84, 4.17], ["C", 14.44, 1.74, 1.31], ["C", 13.05, 4.23, -1.57], ["C", 12.95, 4.17, 4.16], ["C", 13.0, 4.15, 7.06], ["C", 13.0, 4.07, 9.93], ["C", 7.19, -5.86, 7.15], ["C", 11.62, 6.75, -1.61], ["C", 11.54, 6.72, 1.28], ["C", 5.76, -3.37, 4.29], ["C", 10.13, 9.25, 1.24], ["C", 4.34, -0.89, -1.49], ["C", 17.35, 1.72, 4.12], ["C", 17.36, 1.71, 6.95], ["C", 15.92, 4.22, 1.31], ["C", 15.89, 4.23, 4.13], ["C", 15.91, 4.22, 6.98], ["C", 14.47, 6.72, 1.3], ["C", 8.66, -3.3, -1.48], ["C", 8.66, -3.33, 1.39], ["C", 13.08, 9.25, -1.57], ["C", 7.27, -0.79, -4.33], ["C", 7.24, -0.83, -1.47], ["C", 18.81, 4.2, 4.14], ["C", 13.03, -5.8, 1.37], ["C", 11.59, -3.29, -1.48], ["C", 10.14, -0.78, -4.33], ["O", 2.89, 1.62, 1.41], ["O", 8.61, -3.38, 7.14], ["O", 7.21, -0.85, 4.28], ["O", 18.81, -0.84, 4.18], ["O", 17.37, 1.71, 1.3], ["O", 7.17, 4.12, 1.48], ["O", 14.47, -3.31, 4.19], ["O", 13.01, -0.8, -1.49], ["O", 12.91, -0.94, 4.39], ["O", 11.63, 1.86, 1.17], ["O", 11.54, 1.6, 10.01], ["O", 10.11, 4.25, -4.36], ["O", 10.44, 4.22, 1.14], ["O", 16.01, -0.6, 6.83], ["O", 8.53, 6.4, 1.65], ["O", 8.68, 6.68, 4.32], ["O", 14.49, 1.76, 4.05], ["O", 14.47, 1.65, 6.73], ["O", 14.61, 1.73, 9.46], ["O", 13.07, 4.25, 1.14], ["O", 11.54, 6.57, 4.47], ["O", 5.78, -3.36, 1.49], ["O", 4.32, -0.84, 1.4], ["O", 10.09, -5.87, 4.28], ["W", 0.03, 0.01, 0.02], ["W", 5.76, -5.04, 5.72], ["W", 4.31, -2.53, 2.93], ["W", 8.65, 9.98, 2.78], ["W", 2.89, -0.02, -0.08], ["W", 2.85, -0.03, 2.92], ["W", 8.66, -5.0, 2.8], ["W", 8.61, -5.08, 5.7], ["W", 8.6, -5.07, 8.56], ["W", 7.26, -2.47, -0.03], ["W", 7.25, -2.54, 2.84], ["W", 7.17, -2.55, 5.7], ["W", 13.02, -7.48, 2.8], ["W", 5.8, 0.02, -2.93], ["W", 5.8, 0.0, -0.08], ["W", 5.75, 0.0, 2.83], ["W", 5.75, 0.0, 5.69], ["W", 4.36, 2.5, -0.06], ["W", 4.32, 2.48, 2.84], ["W", 10.07, -2.58, 11.33], ["W", 11.58, -4.97, -0.06], ["W", 11.59, -4.98, 2.78], ["W", 11.55, -5.03, 5.69], ["W", 10.14, -2.47, -2.9], ["W", 10.13, -2.47, -0.05], ["W", 10.11, -2.51, 2.82], ["W", 10.11, -2.53, 5.66], ["W", 10.09, -2.54, 8.56], ["W", 8.73, 0.07, -5.76], ["W", 8.69, 0.04, -2.9], ["W", 8.68, 0.02, -0.04], ["W", 8.71, 0.01, 2.79], ["W", 8.67, -0.03, 5.71], ["W", 8.64, -0.06, 8.51], ["W", 7.25, 2.53, -2.87], ["W", 7.23, 2.48, -0.05], ["W", 7.19, 2.43, 2.86], ["W", 7.2, 2.46, 5.69], ["W", 5.77, 5.02, -0.04], ["W", 5.71, 4.98, 2.86], ["W", 5.75, 4.99, 5.67], ["W", 14.47, -4.97, -0.06], ["W", 14.45, -5.0, 2.79], ["W", 13.04, -2.48, -2.92], ["W", 13.02, -2.48, -0.03], ["W", 13.0, -2.48, 2.75], ["W", 12.95, -2.56, 5.76], ["W", 11.57, 0.05, -2.94], ["W", 11.55, 0.04, -0.04], ["W", 11.54, -0.06, 2.86], ["W", 11.54, -0.03, 5.73], ["W", 11.55, -0.06, 8.52], ["W", 11.55, -0.06, 11.41], ["W", 10.12, 2.56, -5.77], ["W", 10.12, 2.54, -2.89], ["W", 10.14, 2.55, -0.12], ["W", 10.04, 2.5, 2.93], ["W", 10.1, 2.46, 5.7], ["W", 10.11, 2.48, 8.49], ["W", 15.84, -2.46, 5.73], ["W", 8.69, 4.97, 0.04], ["W", 8.6, 4.83, 2.95], ["W", 8.65, 4.97, 5.72], ["W", 8.66, 4.98, 8.52], ["W", 7.16, 7.44, 2.89], ["W", 7.22, 7.51, 5.71], ["W", 15.89, -2.46, -0.06], ["W", 15.89, -2.45, 2.71], ["W", 14.47, 0.05, -0.08], ["W", 14.51, 0.07, 2.69], ["W", 14.4, -0.09, 5.6], ["W", 14.44, -0.23, 8.66], ["W", 13.02, 2.54, -2.96], ["W", 13.05, 2.56, -0.18], ["W", 12.9, 2.5, 2.8], ["W", 12.93, 2.52, 5.61], ["W", 13.04, 2.54, 8.45], ["W", 12.97, 2.45, 11.44], ["W", 11.6, 5.05, -2.93], ["W", 11.63, 5.11, -0.21], ["W", 11.42, 5.02, 2.84], ["W", 11.55, 4.91, 5.68], ["W", 11.56, 4.93, 8.54], ["W", 10.17, 7.61, -0.22], ["W", 10.06, 7.6, 2.57], ["W", 10.09, 7.52, 5.62], ["W", 17.32, 0.0, 2.74], ["W", 17.36, 0.08, 5.52], ["W", 15.91, 2.55, -0.13], ["W", 15.91, 2.6, 2.71], ["W", 15.94, 2.57, 5.54], ["W", 16.01, 2.54, 8.33], ["W", 14.51, 5.07, -0.15], ["W", 14.44, 5.05, 2.74], ["W", 14.43, 5.02, 5.58], ["W", 13.09, 7.59, -2.95], ["W", 13.04, 7.57, -0.13], ["W", 13.0, 7.54, 2.67], ["W", 18.81, 2.54, 2.78], ["W", 18.81, 2.54, 5.57], ["W", 17.36, 5.04, 2.73], ["W", 15.94, 7.56, -0.11]]}, "run_times": ["relaxations with the learned potential PET-MAD, and not DFT, 4 runs (204 atoms): 20 to 79 s each on 4 vCPUs (Intel Xeon).", "PBEsol relaxation, in VASP, 10 runs (204 atoms): 679 to 5,417 s each on 32 vCPUs (AMD EPYC, Intel Xeon).", "r²SCAN single point with optical matrix elements, in VASP, 6 runs (204 atoms): 1,204 to 2,522 s each on 32 vCPUs (AMD EPYC).", "PBEsol single point with optical matrix elements, in VASP, 6 runs (204 atoms): 882 to 1,733 s each on 32 vCPUs (AMD EPYC).", "LDA single point with optical matrix elements, in VASP, 6 runs (204 atoms): 912 to 2,430 s each on 32 vCPUs (AMD EPYC, Intel Xeon)."]}